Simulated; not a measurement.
{"formula": "Ni2PtZn", "space_group": "I4/mmm", "property": "electric field gradients and quadrupole couplings", "method": {"name": "r²SCAN", "program": "our DFT code", "known_error": "These runs use our DFT code's usual PAW data, as the ground state did."}, "notes": ["The gradients are for atoms at rest. Vzz is the tensor's principal value of largest size. A coupling is the size of eQVzz/h, for the isotope's tabulated quadrupole moment Q (Stone, IAEA, INDC(NDS)-0833, 2021).", "Spin–orbit coupling is left out, which can move the gradients at and beside Pt. In our tests it moved some heavy elements' by next to nothing, and Bi's in Bi₂Se₃ by over half.", "We haven't compared a gradient at Pt with measurement, so the known error doesn't cover it.", "The gradients are those of the magnetic state, whose order, uneven filling of the orbitals or slight distortion can give a site a gradient or an asymmetry that the structure's symmetry forbids. Where it makes a site's atoms differ, the largest is given. An NQR line leaves out the hyperfine field of that order, which would split it.", "The remaining notes are on the crystal's structure and ground state.", "r²SCAN can give a metal moments that are too large, or that the real one lacks, and can choose the wrong order."], "caution": "Some of these results are doubtful; see the notes after them.", "structure": {"cell": {"a": 3.697, "c": 7.262}, "sites": [["Ni", "4d", 0, 0.5, 0.25], ["Pt", "2a", 0, 0, 0], ["Zn", "2b", 0, 0, 0.5]], "relaxed_in": "r²SCAN", "starting_structure": "a calculated one from the Open Quantum Materials Database"}, "values": {"sites": {"Ni": {"Vzz_1e21_V_per_m2": -1.39, "asymmetry": 0.0, "isotope": "61Ni", "quadrupole_coupling_size_MHz": 5.46, "highest_NQR_line_MHz": 2.73}, "Pt": {"Vzz_1e21_V_per_m2": -5.35, "asymmetry": 0.0, "Vzz_axis": "along c"}, "Zn": {"Vzz_1e21_V_per_m2": 2.57, "asymmetry": 0.0, "isotope": "67Zn", "quadrupole_coupling_size_MHz": 7.57, "highest_NQR_line_MHz": 2.27}}}, "ground_state": {"method": "r²SCAN", "program": "our DFT code", "energy_above_hull_meV_per_atom": 100, "magnetic_order": "ferromagnetic"}, "notes_on_the_results": {"notes": ["By Löwdin's projections in our DFT code, Pt's d orbitals hold 9.18 electrons, and dxy + dx²−y² − (dxz + dyz)/2 − dz² is +0.02, with z along the axis of Vzz. These counts move charge from anions to cations, so they compare only between sites with like neighbours, and to about 0.03 electron. A positive imbalance makes Vzz more positive, but uneven p orbitals, which aren't counted, often outweigh it.", "The gradient at Pt is what is left of large parts that cancel.", "The gradient at Ni is less sure than the known error says. In our repeats of gradients over 0.3 × 10²¹ V/m² that passed our other checks, our DFT code's and VASP's sizes differed by over a quarter at 17 of 48 sites of Ni, against 4% of the sites of most other elements.", "At Ni and Zn, a coarser mesh of k-points may change the gradient by up to a quarter, or by 0.04 × 10²¹ V/m² where it is small."]}, "run_times": {"this_property": ["Our DFT code, r²SCAN single point with electric field gradients (4 atoms, 21,296 k-points, spin-polarised): 69 s on 16 vCPUs (Intel Xeon).", "Our DFT code, r²SCAN single point with electric field gradients on a coarser k-mesh as a check (4 atoms, 8,192 k-points, spin-polarised): 1.7 min on 4 vCPUs (Intel Xeon).", "Our DFT code, r²SCAN single point (4 atoms, 4,800 k-points, spin-polarised): 1.8 min on 4 vCPUs (Intel Xeon).", "Together these used 32 vCPU-minutes."]}}